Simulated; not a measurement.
{"formula": "Sr4GeAs4", "space_group": "P-43n", "property": "Bader charges", "method": {"name": "r²SCAN+rVV10, with Bader's analysis of the density", "program": "our DFT code", "known_error": "In our tests on over 100 crystals, our DFT code's and VASP's mean charges of an element differed by 0.01 e in the median, and by about 0.3 e at most, in perchlorates, where our DFT code's match a calculation with all the electrons."}, "notes": ["A Bader charge is not an oxidation state: in a salt it's usually smaller, and in an alloy it also counts how the atoms share the space.", "Our own script averages the atoms' charges, and gives any maximum of the density on a bond between two like atoms of a non-metal or metalloid to those atoms."], "caution": "The crystal's structure or ground state is in some doubt; see the notes after the results.", "structure": {"cell": {"a": 12.785}, "sites": [["Sr", "8e", 0.1436, 0.1436, 0.1436], ["Sr", "24i", 0.0977, 0.3566, 0.8686], ["Ge", "2a", 0, 0, 0], ["Ge", "6c", 0.25, 0.5, 0], ["As", "8e", 0.3896, 0.3896, 0.3896], ["As", "24i", 0.1084, 0.3541, 0.6196]], "relaxed_in": "r²SCAN+rVV10", "starting_structure": "a calculated one from the Materials Project"}, "values": {"mean_charges_e": {"Sr": 1.43, "Ge": 0.27, "As": -1.5}, "mean_basin_volumes_Å3": {"Sr": 20.5, "Ge": 17.0, "As": 40.5}}, "ground_state": {"method": "r²SCAN+rVV10", "program": "our DFT code", "energy_above_hull_meV_per_atom": 0, "magnetic_order": "none"}, "notes_on_the_results": {"notes": ["The remaining notes are on the crystal's structure and ground state.", "At its size, the gap in r²SCAN+rVV10 is typically 20 to 40% too narrow, by our tests, and can be under half the real one."]}, "run_times": {"this_property": ["Our DFT code, r²SCAN+rVV10 single point with Bader charges (72 atoms, 3×3×3 k-mesh): 88 s on 16 vCPUs (AMD EPYC)."]}}